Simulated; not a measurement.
{"formula": "Cs5P5Se12", "space_group": "P-4", "property": "relaxed structure and ground state", "method": {"name": "r²SCAN0", "program": "dft", "in_general": "The crystal is relaxed with density functional theory in a plane-wave PAW code, using r²SCAN0, a hybrid of r²SCAN with a quarter of exact exchange, with spin. DFT starts from a learned potential's guess (PET-MAD or PET-OMat) where that lies near the starting structure, and from the starting structure too where the guess goes far. A few collinear magnetic orders are tried wherever a moment survives, and the relaxation keeps the starting symmetry unless such an order lowers it. All this is at 0 K, for perfectly ordered crystals, without zero-point energy, spin–orbit coupling, a Hubbard U or long-range dispersion forces. Here r²SCAN relaxes each crystal first and searches its magnetic orders. r²SCAN0 then relaxes it again on a coarser k-mesh, and its energy is corrected to the usual mesh by the change that r²SCAN shows between the two. In HSE06, where we tested it, that leaves an error of about 2 meV per atom in an insulator, and up to 20 in a metal. Where both functionals give a crystal no moments and a gap of over 0.15 eV, and r²SCAN shows that the coarser mesh displaces its structure, that is corrected in the same way.", "caveats": ["r²SCAN0 is meant for wide gaps. In our tests, those that it put under 5 eV were 0.8 eV too wide on average."]}, "structure": {"cell": {"a": 14.16, "c": 7.615}, "sites": [["Cs", "2e", 0, 0, 0.2475], ["Cs", "4h", 0.0361, 0.3212, 0.2531], ["Cs", "4h", 0.3059, 0.3449, 0.7223], ["P", "2g", 0, 0.5, 0.7485], ["P", "4h", 0.1099, 0.7416, 0.7456], ["P", "4h", 0.1969, 0.608, 0.7292], ["Se", "4h", 0.0341, 0.3172, 0.7456], ["Se", "4h", 0.1244, 0.5212, 0.9422], ["Se", "4h", 0.1434, 0.8212, 0.5127], ["Se", "4h", 0.1447, 0.8121, 0.9872], ["Se", "4h", 0.1664, 0.5405, 0.4837], ["Se", "4h", 0.3406, 0.629, 0.7937]], "relaxed_in": "r²SCAN0", "starting_structure": "a measured one from the Crystallography Open Database", "before_relaxation": {"space_group": "P-4", "cell": {"a": 13.968, "c": 7.546}, "sites": [["Cs", "2e", 0, 0, 0.2477], ["Cs", "4h", 0.0355, 0.324, 0.2544], ["Cs", "4h", 0.3124, 0.3453, 0.7288], ["P", "2g", 0, 0.5, 0.754], ["P", "4h", 0.1125, 0.7436, 0.7463], ["P", "4h", 0.1994, 0.6076, 0.7322], ["Se", "4h", 0.0355, 0.3129, 0.7479], ["Se", "4h", 0.1275, 0.5222, 0.9526], ["Se", "4h", 0.1473, 0.822, 0.5089], ["Se", "4h", 0.1492, 0.8144, 0.991], ["Se", "4h", 0.1651, 0.5356, 0.4867], ["Se", "4h", 0.3466, 0.6302, 0.7868]]}}, "values": {"volume_Å3_per_atom": 34.7, "density_g_per_cm3": 3.84, "formation_energy_eV_per_atom": -0.783, "band_gap_eV": 3.2, "least_direct_gap_eV": 3.4, "magnetic_order": "none"}, "measured": ["Measured at 292 K: a = 13.968 Å and c = 7.546 Å (Chung et al., Chemical Communications, 2007; COD 7102351). The relaxed volume is 3.7% larger. In the measured cell, the relaxed fractional coordinates put every atom within 0.11 Å of its measured place."], "notes_on_the_results": {"notes": ["Relaxed Cs₅P₅Se₁₂: space group P-4, 44 atoms in the primitive cell, 34.70 Å³ per atom, 3.84 g/cm³", "Neighbours: Cs1 has 8 Se at 3.72 to 3.90 Å, 2 Cs at 3.77 and 3.85 Å and 2 P at 3.98 Å [2 more Se at 4.52 Å]. Cs2 has 10 Se at 3.69 to 4.02 Å [1 more Se at 4.76 Å]. Cs3 has 9 Se at 3.69 to 4.09 Å [1 more Se at 4.72 Å]. P1 has 4 Se (2 at 2.32 and 2 at 2.63 Å, the nearest two 101° apart). P2 has 3 Se (2 at 2.15 and 1 at 2.20 Å), 1 P at 2.26 Å and 1 Cs at 3.98 Å. P3 has 3 Se (1 at 2.11, 1 at 2.14 and 1 at 2.28 Å) and 1 P at 2.26 Å. Se1 has 2 P at 2.20 and 2.63 Å (102° apart) and 3 Cs (1 at 3.75, 1 at 3.86 and 1 at 3.87 Å). Se2 has 2 P at 2.28 and 2.32 Å (88° apart) and 3 Cs (1 at 3.90, 1 at 3.96 and 1 at 3.97 Å). Se3 and Se4 have 1 P at 2.15 Å and 5 Cs at 3.69 to 3.96 Å. Se5 has 1 P at 2.14 Å and 4 Cs at 3.69 to 4.02 Å. Se6 has 1 P at 2.11 Å and 3 Cs (1 at 3.80, 1 at 4.04 and 1 at 4.09 Å).", "Formation energy: −0.783 eV per atom, from bcc Cs (space group Im-3m), black P (space group Cmce; measured enthalpies usually start from red P or else from white P, which lies higher) and trigonal Se (space group P3_121).", "Magnetism: no moments.", "r²SCAN had relaxed the crystal to 34.85 Å³ per atom.", "Band gap (r²SCAN0): 3.20 eV, indirect, from Γ to M. The least direct gap is 3.40 eV, at M. On this structure r²SCAN's gap is 1.88 eV, and its least direct gap is 2.05 eV. r²SCAN0 is meant for wide gaps. In our tests, those that it put under 5 eV were 0.8 eV too wide on average."]}, "run_times": {"this_calculation": ["The learned potential PET-MAD, first guess at the structure, which DFT may not use (44 atoms): 14 s on 4 vCPUs (AMD EPYC).", "r²SCAN single point, 3 runs (44 atoms): from 22 s to 40 s (both of those: 24 k-points) on 16 vCPUs (AMD EPYC), summing to 86 s.", "r²SCAN single point (44 atoms, 4 k-points): 49 s on 4 vCPUs (Intel Xeon).", "r²SCAN relaxation (44 atoms, 8 k-points, 7 steps): 72 s on 16 vCPUs (AMD EPYC).", "r²SCAN0 relaxation (44 atoms, 4 k-points, 8 steps): 3.7 min on 32 vCPUs (AMD EPYC).", "r²SCAN single point with band energies, 2 runs (44 atoms, 8 k-points): 47 s (bands at 11 k-points) and 65 s (bands at 6 k-points) on 16 vCPUs.", "r²SCAN0 single point with band energies (44 atoms, 4 k-points, bands at 1 k-point): 95 s on 32 vCPUs (AMD EPYC).", "Together these used 4.1 vCPU-hours."]}}